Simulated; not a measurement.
{"formula": "Sc5ZrSn3", "space_group": "P6_3/mcm", "property": "magnetic ground state among collinear orders", "method": {"name": "r²SCAN", "program": "dft", "known_error": "On metals with no moment on V to Ni or in an f shell in our tests, it told rightly whether a magnet has a net moment or is an antiferromagnet in 4 of 7, gave moments to 7 of 18 that have no magnetic order, and made weak magnets' moments several times too large. Its competing phases and elements may have used any of our builds. Put on one zero, their energies agreed within 0.13 meV per atom in nine of ten, but about one magnetic run in fifty ended in another state."}, "notes": ["The moments are spins alone, and a site's is that within a sphere whose radius is about 0.4 of its atom's shortest bond.", "A label such as Sc1 counts that element's sites, in the structure's order.", "The values with spin–orbit coupling rest on a further run, with no atom moved and the spins started along c. All the others leave it out.", "The polarisation is averaged over about 0.1 eV.", "r²SCAN can give a metal moments that are too large, or that the real one lacks, and can choose the wrong order."], "caution": "Some of these results are doubtful; see the notes after them.", "values": {"magnetic_order": "ferromagnetic", "kind_of_order_is_decided_in_this_method": true, "net_moment_μB_per_formula_unit": 3.96, "magnetisation_T": 0.23, "site_moments_μB": {"Sc1": 0.7, "Sc2": 0.35, "Zr": 0.2, "Sn": -0.07}, "spin_polarisation_at_fermi_level_percent": 15, "with_spin_orbit": {"sizes_of_spin_moments_μB": {"Sc": {"from": 0.37, "to": 0.7}, "Zr": 0.26}, "net_spin_moment_μB_per_formula_unit": 4.14}, "without_it_on_the_same_k_points": {"sizes_of_spin_moments_μB": {"Sc": {"from": 0.37, "to": 0.7}, "Zr": 0.26}, "net_spin_moment_μB_per_formula_unit": 4.14}, "list_of_orders": [{"order": "parallel spins (0.1 μB on Zr)", "energy_meV_per_magnetic_atom": 0}, {"order": "spins opposed in none of the Sc1–Sc1 pairs at 3.06 Å and all at 5.04 Å (0.7 μB on only 2/5 of the Sc and no moment on Zr)", "energy_meV_per_magnetic_atom": 31}, {"order": "spins opposed in none of the Sc1–Sc1 pairs at 3.06 Å and 2/3 at 5.04 Å (0.3 to 0.7 μB on only 3/5 of the Sc and no moment on Zr)", "energy_meV_per_magnetic_atom": 35}, {"order": "spins opposed in all of the Sc1–Sc1 pairs at 3.06 Å and all at 5.04 Å (0.4 μB on only 2/5 of the Sc and no moment on Zr)", "energy_meV_per_magnetic_atom": 107}]}, "structure": {"cell": {"a": 8.721, "c": 6.127}, "sites": [["Sc", "4d", "1/3", "2/3", 0], ["Sc", "6g", 0.3323, 0, 0.25], ["Zr", "2b", 0, 0, 0], ["Sn", "6g", 0.6669, 0, 0.25]], "relaxed_in": "r²SCAN", "starting_structure": "a calculated one from the Alexandria database"}, "ground_state": {"method": "r²SCAN", "program": "dft", "energy_above_hull_meV_per_atom": 48}, "notes_on_the_results": {"notes": ["By their coarse meshes of k-points, the list's energies can be several meV off.", "This is the lowest state found from ten collinear starts. The list's distances and energies, per magnetic atom, are from rougher runs with fewer k-points, on the structure relaxed from parallel spins. With the full k-points, and relaxed only where that promised a gain, the best other state lies 26 meV per magnetic atom higher. The list leaves out further states, from +108 up. The atoms that count as magnetic here are 2/5 of the Sc."]}}